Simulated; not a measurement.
{"formula": "ZnMo2O4", "space_group": "P-1", "property": "orbital make-up of the electronic states", "method": {"name": "r²SCAN+U (U = 2.7 eV on Mo), with Löwdin's projections of the states", "program": "our DFT code", "known_error": "In our tests on eleven compounds of Cr to Ni, VASP's U, which acts on other orbitals than our DFT code's, gave the d states 1 to 9 points more of the valence edge, in one made the lowest empty state another band's, and moved the d states' centre up by up to 0.4 eV and the anion's p down by up to 0.6 in the five where those were compared, while another choice of orbitals often changes a share by 10 to 60% of itself."}, "notes": ["Our DFT code projects the states on free atoms' orbitals, made orthogonal by Löwdin's method, and our own script averages over energy, so counts and shares are approximate.", "A shell's centre is the mean energy of the middle 80% of its filled states, over all its element's atoms, and its marks are the means around their 10% and 90% points. Its count includes its share of the bonds, so a formally empty shell has one too.", "What a shell has below the lowest energy that is counted, as in the 2s bands of N, O and F, is left out, so its count can be short.", "In our tests against measurement (in arXiv:1505.05245 and arXiv:2007.11150), r²SCAN put the d states of Zn and Cd 1.6 to 3.2 eV too high.", "Energies are from the valence-band top, and states are counted down to −12 eV, or −17 for Zn 3d. A shell may have gaps between its marks, so its centre is a mean and needn't be a level. Weight in a distant band can pull a mark far out, and the centre too.", "The U lowers the filled states of the shell that it acts on and raises the empty ones, so these figures depend on its size.", "The shares of the highest filled and the lowest empty state are means over any states that are degenerate with them. Those within 0.3 eV can differ, since a flatter band nearby can outweigh that state.", "The remaining notes are on the crystal's structure and ground state.", "The gap in r²SCAN+U may be too narrow, but a U on Mo or W can also open a gap in a crystal that is really a metal.", "r²SCAN+U can choose the wrong magnetic order, or give one to a crystal that really has none."], "caution": "Some of these results are doubtful; see the notes after them.", "values": {"filled_shells": {"Zn 3d": {"electrons_per_atom": 9.9, "centre_eV": -6.68, "lower_mark_eV": -7.5, "upper_mark_eV": -5.2}, "Mo 4d": {"electrons_per_atom": 3.9, "centre_eV": -3.9, "lower_mark_eV": -7.3, "upper_mark_eV": -1.0}, "O 2p": {"electrons_per_atom": 5.0, "centre_eV": -4.94, "lower_mark_eV": -7.2, "upper_mark_eV": -2.6}}, "shares_within_0.3_eV_of_the_valence_band_top_percent": {"Mo 4d": 36, "O 2p": 35, "Zn 3d": 1, "the rest": 27}, "shares_within_0.3_eV_of_the_conduction_band_bottom_percent": {"Mo 4d": 60, "O 2p": 34, "the rest": 6}, "shares_of_the_highest_filled_state_percent": {"O 2p": 25, "Mo 4d": 23, "Zn 3d": 1, "the rest": 50}, "shares_of_the_lowest_empty_state_percent": {"Mo 4d": 63, "O 2p": 33, "the rest": 3}}, "structure": {"cell": {"a": 3.227, "b": 7.49, "c": 7.801, "alpha": 78.48, "beta": 79.42, "gamma": 78.02}, "sites": [["Zn", "2i", 0.1053, 0.4062, 0.3954], ["Mo", "2i", 0.1657, 0.0092, 0.691], ["Mo", "2i", 0.3576, 0.3181, 0.9644], ["O", "2i", 0.1314, 0.8255, 0.9044], ["O", "2i", 0.1791, 0.508, 0.146], ["O", "2i", 0.2203, 0.1328, 0.4184], ["O", "2i", 0.4608, 0.8517, 0.2336]], "relaxed_in": "r²SCAN+U (U = 2.7 eV on Mo)", "starting_structure": "a calculated one from the Materials Project"}, "ground_state": {"method": "r²SCAN+U", "program": "our DFT code", "energy_above_hull_meV_per_atom": 123, "magnetic_order": "antiferromagnetic"}, "notes_on_the_results": {"notes": ["The rest of the states lies in shells that aren't named, such as most elements' outer s, or in no orbital, as between the atoms. At the highest filled state it is so large that the named shells are a poor description. Most metals' empty p shells aren't projected on, so their neighbours' counts and shares take in part of that weight.", "The remaining notes are on the crystal's structure and ground state.", "The crystal's relaxation began in space group P1 with 14 atoms in the primitive cell, and ended within 0.03 Å of the higher symmetry of space group P-1.", "The crystal lies 123 meV per atom above another structure of this formula, one from the Materials Project in space group Fd-3m.", "The electrons with a U may settle in several states, and this is the lowest that a search found in this cell.", "A U works against bonds between atoms of Mo or W, and favours moments in their place: in our tests with r²SCAN, it removed the pairs of MoO₂'s measured structure, and took the real La₂Mo₂O₇ from 9 to 67 meV per atom above the hull. Here such atoms have moments and lie near enough to bond, so those moments, the structure and any gap may be false, and the crystal may seem more stable than it is."]}, "run_times": {"this_property": ["Our DFT code, r²SCAN+U single point with density of states (28 atoms, 108 k-points, 576-point k-mesh for the density of states, spin-polarised): 2.7 min on 16 vCPUs (AMD EPYC)."]}}